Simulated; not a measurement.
{"formula": "ScZrTe4", "space_group": "P2/m", "property": "relaxed structure and formation energy", "method": {"name": "r²SCAN+rVV10", "program": "our DFT code", "known_error": "On layered crystals in our tests, it missed measured formation enthalpies by 0.08 eV per atom and volumes by 1.9% on average. Its competing phases and elements may have used any of our builds. Put on one zero, their energies agreed within 0.13 meV per atom in nine of ten, but about one magnetic run in fifty ended in another state."}, "notes": ["A learned potential took the relaxation's first steps, and DFT finished it. No distortion of lower symmetry was looked for, except any that an order of spins or orbitals brings, so the crystal may be unstable against one.", "The values with spin–orbit coupling rest on a further run, with no atom moved. All the others leave it out.", "The hull is built from a list of measured and predicted phases of these elements, in the same method. Most of those were relaxed by a learned potential and then loosely by DFT, which in a few left the potential's cell as it was.", "In our tests the cohesive energies of 22 transition metals missed by 0.4 eV per atom on average, and a compound carries its elements' errors in proportion.", "The states at the Fermi level are averaged over about 0.1 eV.", "A label such as Te1 counts that element's sites, in the structure's order.", "The formation energy is relative to hcp Sc (ferromagnetic in r²SCAN+rVV10, unlike the real metal; the moments lower that metal by about 40 meV per Sc atom), ω-Zr (lower in r²SCAN+rVV10 than its usual form) and trigonal Te.", "Our list of phases has no other structure of this formula, so none was compared."], "values": {"formation_energy_eV_per_atom": -1.079, "energy_above_hull_meV_per_atom": 62, "cohesive_energy_eV_per_atom": 4.45, "band_gap_eV": 0.0, "states_at_fermi_level_per_eV_per_atom": 0.36, "unenhanced_sommerfeld_coefficient_mJ_per_K2_per_mol_of_atoms": 0.84, "density_g_per_cm3": 5.86, "volume_Å3_per_atom": 30.55, "magnetic_order": "none", "formation_energy_with_spin_orbit_eV_per_atom": -1.085, "band_gap_with_spin_orbit_eV": 0.0, "states_at_fermi_level_with_spin_orbit_per_eV_per_atom": 0.34, "dimensions_of_bonding": 2, "is_polar": false, "nearest_neighbours_Å": {"Sc–Te": 2.89, "Zr–Te": 2.89}, "neighbours": {"Sc": "6 Te (4 at 2.89 and 2 at 2.90 Å) [ScTe₆ octahedron]", "Zr": "6 Te (2 at 2.89 and 4 at 2.90 Å) [ZrTe₆ octahedron, angles 87 to 93°]", "Te1": "2 Zr at 2.90 Å and 1 Sc at 2.90 Å", "Te2": "1 Zr at 2.89 Å and 2 Sc at 2.89 Å"}, "shortest_distances_of_other_pairs_Å": {"Sc–Sc": 3.99, "Zr–Zr": 3.99, "Sc–Zr": 3.99}, "lowest_mixture_of_other_formulas": [{"formula": "Sc2Te3", "space_group": "Fddd", "share_of_atoms": 0.417, "formation_energy_eV_per_atom": -1.442, "structure_is_from": "the Materials Project"}, {"formula": "ZrTe3", "space_group": "P2_1/m", "share_of_atoms": 0.333, "formation_energy_eV_per_atom": -0.831, "structure_is_from": "the Materials Project"}, {"formula": "ZrTe2", "space_group": "P-3m1", "share_of_atoms": 0.25, "formation_energy_eV_per_atom": -1.057, "structure_is_from": "the Materials Project"}], "energy_above_that_mixture_meV_per_atom": 62}, "structure": {"cell": {"a": 6.651, "b": 3.987, "c": 6.912, "beta": 90.09}, "sites": [["Sc", "1a", 0, 0, 0], ["Zr", "1f", 0, 0.5, 0.5], ["Te", "2m", 0.2652, 0, 0.3342], ["Te", "2n", 0.2627, 0.5, 0.8325]], "relaxed_in": "r²SCAN+rVV10", "before_relaxation": {"source": "a calculated one from the Alexandria database", "space_group": "P2/m", "cell": {"a": 6.803, "b": 3.986, "c": 6.899, "beta": 90.07}, "sites": [["Sc", "1a", 0, 0, 0], ["Zr", "1f", 0, 0.5, 0.5], ["Te", "2m", 0.2642, 0, 0.3346], ["Te", "2n", 0.2612, 0.5, 0.8327]]}}, "repeats": [{"of": "relaxation and ground state", "report": ["VASP relaxed ScZrTe₄ again in r²SCAN+rVV10, from our DFT code's structure but with its own starting spins, with VASP's own PAW files and energies of the elements. Our DFT code's values are in brackets.", "It has space group P2/m, with a = 6.625 Å (6.651 Å), b = 3.998 Å (3.987 Å), c = 6.938 Å (6.912 Å), β = 89.56° (90.09°), and no atom shifted by more than 0.017 Å within the cell.", "Formation energy: −1.075 eV per atom (−1.079).", "Volume: 30.62 Å³ per atom (30.55).", "Gap: 0.00 eV (0.00)."], "run_times": {"this_calculation": ["The learned potential PET-OMat, finite-difference Hessian to precondition DFT's relaxation, 2 runs (6 atoms): 11 s each on 4 vCPUs (AMD EPYC)."]}}], "notes_on_the_results": {"notes": ["Through its 6 Te, Sc shares edges with 2 Sc and 4 Zr. Through its 6 Te, Zr shares edges with 4 Sc and 2 Zr.", "The strongest bonds, judged by their lengths, form layers, and the shortest contact between those is Te–Te at 3.87 Å.", "No lower state came from starting with parallel spins."]}, "run_times": {"relaxation_and_ground_state": ["The learned potential PET-MAD, first guess at the structure, which DFT may not use (6 atoms): 14 s on 4 vCPUs (AMD EPYC).", "Our DFT code, r²SCAN+rVV10 single point, 4 runs (6 atoms): from 6 s (168 k-points, light settings) to 17 s (168 k-points, spin-polarised, light settings) on 4 vCPUs (AMD EPYC), summing to 50 s.", "Our DFT code, r²SCAN+rVV10 relaxation, 2 runs (6 atoms): 13 s (192 k-points, 7 steps) and 18 s (480 k-points, 6 steps) on 16 vCPUs (AMD EPYC).", "Our DFT code, r²SCAN+rVV10 single point with band energies (6 atoms, 224 k-points, bands at 332 k-points): 9 s on 16 vCPUs (AMD EPYC).", "Our DFT code, r²SCAN+rVV10 single point with density of states (6 atoms, 108 k-points, 864-point k-mesh for the density of states): 9 s on 16 vCPUs (AMD EPYC).", "Our DFT code, r²SCAN+rVV10+SOC single point with density of states (6 atoms, 108 k-points, 864-point k-mesh for the density of states): 24 s on 16 vCPUs (AMD EPYC).", "Together these used 24 vCPU-minutes."]}}